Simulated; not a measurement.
{"series": "A molecule breaks one of a surface atom's bonds (the etchant: F₂; the proton's relay: none; the surface: β-Si₃N₄(0001) with 6.0 NH₂ and 6.0 NH per nm²; the site: 1; the atom's end groups at first: F; the kind of bond: one to the solid; the earlier steps' gas: HF)", "what_changes": "the number of earlier steps on that atom", "about": "These values are gathered from the members' own records, and the series may have further members that aren't given here. A pair of members is compared in the methods that have both. The methods disagree on it if two put it in opposite orders, each by more than any stated margin, and it's otherwise too close to tell if one is within that margin. Signs are counted likewise. A percentage is null where the mean size is within the margin. Agreement between methods doesn't show that they're right.", "quantities": [{"quantity": "the reaction energy, in eV", "methods_and_checks": ["Plane-wave PAW DFT on slabs in VASP 6.6.1, with no zero-point terms. A learned potential proposed the structures, r²SCAN+rVV10 converged them, and any other method is a single point on those. Where 17 saddles from the same search were set against experiments, mostly for small molecules on silicon and metals, r²SCAN+rVV10's energy from the gas was off by 0.38 eV on average (70% of their mean size), and too low in 16. Against seven measured activation energies of eliminations from silanes, halodisilanes and germanes in the gas, r²SCAN+rVV10 with zero-point terms was off by 0.18 eV on average (8%), and missed our mark on the changes between like reactions (0.28 eV off, or about 100% of their mean size). On those molecules ωB97M-V (7%) and CCSD(T) (5%) met our marks. The highest step of one atom's removal didn't predict the measured activation energies of eight whole etches of Si and SiO₂, and missed our mark. Three of those, all by halogens or their atoms, had a stage for which no path to a stable product was found, and the other five were off by 0.8 eV on average (about 80%). These checks, and any counts of repeated searches, are from calculations in our DFT code, another code. The quickest 26 of 28 steps that were searched afresh in both codes had the same sort of outcome, though in one a search found only a part of the path. Their r²SCAN+rVV10 barriers and other energies differed by a mean 0.018 eV (under 2%), and by at most 0.05 eV but for two reaction energies (0.13 and 0.28 eV), whose searches probably found different products. The other 2 weren't compared. RPBE has no dispersion term, so can put a state that dispersion binds, as it does a large adsorbed molecule, far too high. The methods' agreement is therefore also counted without it."], "members": [{"member": "0, (*N)₂(*NH)SiF, bond to *NH (a back bond)", "note": "Its own record lists a doubt. A search for the etchant's first reaction there has a record of its own.", "r²SCAN+rVV10": -0.9, "HSE06-D3(BJ)": -0.49, "rev-vdW-DF2": -0.79, "RPBE": 0.03}, {"member": "2, (*N)SiF₃, bond to *N (a back bond)", "note": "Its own record lists a doubt. A search for the etchant's first reaction there has a record of its own.", "r²SCAN+rVV10": -3.28, "HSE06-D3(BJ)": -3.12, "rev-vdW-DF2": -3.23, "RPBE": -3.55}], "agreement": {"margin": 0.03, "all methods but RPBE": {"on_each_member's_sign": {"agree": 2, "disagree": 0}, "on_each_pair's_order": {"agree": 1, "disagree": 0}}, "all methods": {"on_each_member's_sign": {"agree": 1, "disagree": 0, "too_close_to_tell": 1}, "on_each_pair's_order": {"agree": 1, "disagree": 0}}, "HSE06-D3(BJ) against r²SCAN+rVV10": {"on_each_member's_sign": {"agree": 2, "disagree": 0}, "on_each_pair's_order": {"agree": 1, "disagree": 0}, "mean_difference": 0.285, "mean_absolute_difference_as_percent_of_the_mean_size": 13.6, "mean_absolute_difference_in_changes_between_members_as_percent_of_their_mean_size": 10.5}, "rev-vdW-DF2 against r²SCAN+rVV10": {"on_each_member's_sign": {"agree": 2, "disagree": 0}, "on_each_pair's_order": {"agree": 1, "disagree": 0}, "mean_difference": 0.08, "mean_absolute_difference_as_percent_of_the_mean_size": 3.8, "mean_absolute_difference_in_changes_between_members_as_percent_of_their_mean_size": 2.5}, "RPBE against r²SCAN+rVV10": {"on_each_member's_sign": {"agree": 1, "disagree": 0, "too_close_to_tell": 1}, "on_each_pair's_order": {"agree": 1, "disagree": 0}, "mean_difference": 0.33, "mean_absolute_difference_as_percent_of_the_mean_size": 28.7, "mean_absolute_difference_in_changes_between_members_as_percent_of_their_mean_size": 50.4}}}]}